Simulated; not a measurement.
{"formula": "RbYVBr6", "space_group": "P-31c", "property": "refractive index and optical absorption", "method": {"name": "r²SCAN+U+rVV10 by independent particles, moved to HSE06's gap, without excitons, local fields, phonons or spin–orbit coupling", "program": "dft", "known_error": "We have no test on magnets, and in our tests on 54 other crystals with direct gaps over 1.2 eV, it missed the refractive index measured below the gap by 3% on average."}, "notes": ["In a magnet one shift for all transitions is crude, and those within an ion's own shell, which colour many such crystals, are missing.", "The onsets share the error of HSE06's gap. In our tests on 44 magnetic insulators of 3d metals, HSE06 missed the measured gap, mostly an edge of absorption, by 0.7 eV on average, and was usually too wide.", "The remaining notes are on the crystal's structure and ground state.", "In our tests on five chlorides and bromides, the gap in r²SCAN with a U was up to 1.5 eV too narrow.", "r²SCAN+U+rVV10 can choose the wrong magnetic order, or give one to a crystal that really has none."], "caution": "The crystal's structure or ground state is in some doubt; see the notes after the results.", "values": {"refractive_index_at_long_wavelengths": 1.76, "electronic_permittivity": 3.08, "refractive_index_at_589_nm": 1.79, "refractive_index_at_589_nm_by_polarisation": {"across c": 1.8, "along c": 1.77}, "birefringence_at_long_wavelengths": 0.022, "birefringence_at_589_nm": 0.026, "abbe_number": 31, "onset_of_direct_absorption_at_1_per_μm_eV": 4.17, "onset_above_band_gap_eV": 0.12, "onset_of_direct_absorption_at_10_per_μm_eV": 5.92, "direct_absorption_at_589_nm_per_μm": 0, "efficiency_of_an_ideal_solar_cell_0.5_μm_thick_by_direct_absorption_percent": 0.0}, "structure": {"cell": {"a": 6.994, "c": 15.028}, "sites": [["Rb", "2b", 0, 0, 0], ["Y", "2c", "1/3", "2/3", 0.25], ["V", "2d", "2/3", "1/3", 0.25], ["Br", "12i", 0.0145, 0.3726, 0.6455]], "relaxed_in": "r²SCAN+U+rVV10 (U = 1 eV on V)", "starting_structure": "a calculated one from the Alexandria database"}, "ground_state": {"method": "r²SCAN+U+rVV10", "program": "dft", "energy_above_hull_meV_per_atom": 36, "magnetic_order": "ferromagnetic", "kind_of_order_is_decided_in_this_method": false}, "notes_on_the_results": {"notes": ["Every transition is moved up by 0.95 eV, which makes the least direct gap 4.12 eV, as in HSE06. The band gap in HSE06 is 4.06 eV, and without a phonon or the flip of a spin nothing is absorbed between the two.", "The transition across r²SCAN+U+rVV10's least direct gap, at M, is weak: its Kane energy 2|p|²/m is 0.01 eV, as a mean over polarisations (0.00 across c and 0.03 along c). That is summed over the 2 transitions within about 0.03 eV of the lowest. The first transition at that point whose mean Kane energy is 1 eV or more lies 1.92 eV higher.", "Some polarisation reaches 1 per μm at 4.17 eV, and at 4.26 eV all of them do, a spread of 0.09 eV. By axis, it is first reached at 4.17 eV across c and 4.26 eV along c.", "Up to 11 eV, the mean ε₂, smoothed by 0.1 eV, has peaks of 0.26 at 4.3 eV, 3.4 at 6.3 eV, 4.4 at 7.9 eV and 4.3 at 9.8 eV.", "The remaining notes are on the crystal's structure and ground state.", "The magnetic order is undecided, since the lowest states are too close to rank with confidence."]}, "run_times": {"this_property": ["HSE06 single point with band energies (18 atoms, 12 k-points, bands at 3 k-points, spin-polarised): 46 s on 16 vCPUs (AMD EPYC).", "r²SCAN+U+rVV10 single point with independent-particle optics (18 atoms, 75 k-points, 206 bands, k·p interpolation between the k-points, spin-polarised): 50 s on 16 vCPUs (AMD EPYC).", "r²SCAN+U+rVV10 single point with independent-particle optics (18 atoms, 75 k-points, 1 k-point for the optics, 64 empty bands, spin-polarised): 55 s on 16 vCPUs (Intel Xeon).", "Together these used 40 vCPU-minutes."]}}